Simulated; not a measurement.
{"material": "amorphous Hf₀.₉Si₀.₁O₂ on monolayer WSe₂", "family": "amorphous insulators on monolayer channels", "design": {"channel": "WSe2", "host": "Hf", "guest": "Si", "share": 0.1, "nitrogen": 0}, "what": "one periodic stack of amorphous Hf₀.₉Si₀.₁O₂ and monolayer WSe₂, with two interfaces", "formula": "Hf36W12H8O84Se24Si4", "method": "A stack is periodic, with one perfect trigonal prismatic sheet of 12 formula units between the two faces of a film of the insulator. The film was melted and quenched alone by the learned potential PET-MAD, with every mass set to 25 u, and four hydrogens on each face, which extra anions balance (two H₂O in an oxide). Restraints kept it within 21 Å, the anions apart, and each hydrogen on an anion near its face. That potential, with D3's dispersion, laid the sheet on the film and set the stack's height. Then r²SCAN+rVV10 relaxed its atoms for up to about eight steps at Γ, and r²SCAN at one other k-point lined up the sheet and the film's middle by the potentials at their atoms. The insulator's edges are medians over 6 cells of the glass alone, which PET-MAD quenched and r²SCAN relaxed. They are from PBE0 with 1/ε∞ of exact exchange, in one snapshot of PET-MAD's zero-point and 300 K vibrations. The sheet is cut from the 2H crystal, as r²SCAN+rVV10 relaxes that. Its edges are the free sheet's in HSE06, each moved as spin–orbit coupling moves r²SCAN's. The code is our DFT code, but for the crystal, the spin–orbit shifts and the glass's ε∞, which are VASP's.", "check_against_measurements": {"summary": "This method failed its check, against 20 barriers for holes by photoemission on MoS₂ and WS₂ of one or more layers. A change of insulator was 1.31 eV off (root mean square), where 0.5 was allowed and predicting no change gives 1.28. The values were 1.0 eV off, and the worst, one each of TiO₂ and ZnO, 2.5 eV. Three changes of channel on silica were 0.95 eV off, against 0.57. Six conduction edges by internal photoemission were from 0.4 eV too low to 1.4 eV too high. These figures are from before hydrogen was tethered to the anions in the melt. The channel's gap, which the barrier for electrons subtracts, is unchecked, as are the density, the permittivity and the bonds.", "properties": {}}, "caveats": ["The barriers rest on the dipoles of the film's faces, which the potential and the assumed amount of hydrogen set, and the standard errors leave that out. The potential feels no long-range field, and nothing keeps a film unpolarised. So a stack's barriers are for the film's middle, between faces whose own can differ by 2 eV. An insulator that is grown on a sheet may meet it quite differently, and its screening of the sheet's gap isn't included.", "A stack has a gap if r²SCAN gives it over 0.3 eV at its one k-point. The others are averaged in, and the mean is unsound if they are the majority.", "By our own rule, a cell is partly crystallised if its cations' strongest Bragg peak is over half a perfect crystal's. Glassy ones have 0.15 to 0.4 of it, and some lie between.", "The hybrid's gaps of these glasses can miss those of real films by about 2 eV either way. Silica's is 9.9 eV against a measured 8.9 (Afanas'ev and Stesmans, 2000).", "The quick quench leaves defects in some films, such as molecules of water, or silicon with under four anions."], "this_stack": {"electron_barrier_ev": 1.623, "hole_barrier_ev": 3.094, "r2scan_gap_at_one_k_point_ev": 2.305}, "mean_of_all_stacks": {"electron_barrier_ev": 1.733, "hole_barrier_ev": 2.984, "percent_with_a_gap": 100.0}, "partly_crystallised": false, "strongest_bragg_peak_of_the_cations": 0.212, "closest_pair_across_without_hydrogen": {"atoms": "Se–O", "angstrom": 3.18}, "hydrogens_on_no_anion": 0, "quench_ps": 13.8, "structure_from_learned_potential": {"lattice_angstrom": [[11.424, 0.0, 0.0], [-5.712, 9.894, 0.0], [0.0, 0.0, 26.131]], "sites_fractional": [["W", 0.1615, 0.6581, 0.0615], ["Se", 0.8286, 0.3243, 0.9974], ["Se", 0.827, 0.3231, 0.1245], ["W", 0.3283, 0.9909, 0.0609], ["Se", 0.9954, 0.6575, 0.9975], ["Se", 0.9947, 0.6577, 0.1251], ["W", 0.1618, 0.1574, 0.061], ["Se", 0.8288, 0.8231, 0.9972], ["Se", 0.8291, 0.8249, 0.1247], ["W", 0.3285, 0.4907, 0.0615], ["Se", 0.9959, 0.1583, 0.9971], ["Se", 0.9946, 0.1565, 0.1246], ["W", 0.4952, 0.8239, 0.0608], ["Se", 0.1606, 0.4906, 0.9987], ["Se", 0.1615, 0.4908, 0.1249], ["W", 0.4947, 0.3235, 0.0611], ["Se", 0.1617, 0.9907, 0.9972], ["Se", 0.1622, 0.9911, 0.1247], ["W", 0.6626, 0.6575, 0.0615], ["Se", 0.3284, 0.3245, 0.9975], ["Se", 0.3284, 0.3238, 0.1248], ["W", 0.8295, 0.9906, 0.0603], ["Se", 0.4963, 0.6572, 0.9982], ["Se", 0.4954, 0.6578, 0.1249], ["W", 0.6614, 0.157, 0.0606], ["Se", 0.3281, 0.8234, 0.9974], ["Se", 0.3293, 0.8251, 0.1247], ["W", 0.8287, 0.4911, 0.0612], ["Se", 0.4949, 0.1573, 0.9971], ["Se", 0.4956, 0.157, 0.1244], ["W", 0.9954, 0.8241, 0.0611], ["Se", 0.6619, 0.4908, 0.9979], ["Se", 0.6614, 0.49, 0.1249], ["W", 0.9943, 0.3234, 0.0614], ["Se", 0.6619, 0.9904, 0.9968], ["Se", 0.6624, 0.9899, 0.1231], ["Hf", 0.0346, 0.0215, 0.3336], ["O", 0.4573, 0.5463, 0.7889], ["O", 0.5907, 0.1823, 0.5178], ["O", 0.3657, 0.4412, 0.4327], ["O", 0.0447, 0.6365, 0.5888], ["O", 0.5384, 0.7798, 0.7372], ["O", 0.4698, 0.6147, 0.5584], ["O", 0.981, 0.2871, 0.7508], ["O", 0.3041, 0.5986, 0.6704], ["O", 0.9056, 0.0809, 0.3545], ["O", 0.363, 0.8033, 0.5457], ["O", 0.4577, 0.8996, 0.423], ["O", 0.712, 0.6054, 0.3667], ["O", 0.9439, 0.9106, 0.5115], ["O", 0.1037, 0.4121, 0.3923], ["Hf", 0.9199, 0.5269, 0.6442], ["O", 0.318, 0.0066, 0.369], ["O", 0.9788, 0.0368, 0.8037], ["Hf", 0.5963, 0.3547, 0.6837], ["O", 0.2525, 0.9042, 0.6673], ["Hf", 0.6603, 0.9024, 0.6789], ["O", 0.7727, 0.1613, 0.4208], ["Si", 0.8747, 0.5553, 0.4661], ["O", 0.8242, 0.8859, 0.7049], ["Hf", 0.391, 0.173, 0.5303], ["Hf", 0.1242, 0.5919, 0.4015], ["Hf", 0.4406, 0.0489, 0.645], ["O", 0.8362, 0.5793, 0.5282], ["O", 0.1043, 0.2515, 0.6117], ["Hf", 0.7369, 0.3061, 0.397], ["Si", 0.8517, 0.0766, 0.4134], ["Hf", 0.4301, 0.1386, 0.767], ["O", 0.3289, 0.5514, 0.9021], ["O", 0.989, 0.1406, 0.4483], ["O", 0.9294, 0.7215, 0.6492], ["Hf", 0.3929, 0.7005, 0.6052], ["O", 0.3874, 0.187, 0.6908], ["O", 0.1904, 0.3258, 0.5056], ["Hf", 0.2561, 0.2521, 0.6547], ["Hf", 0.1356, 0.1988, 0.7772], ["O", 0.276, 0.1815, 0.5861], ["Hf", 0.6016, 0.1159, 0.2908], ["O", 0.0272, 0.9112, 0.393], ["O", 0.7414, 0.4004, 0.4693], ["O", 0.3693, 0.9269, 0.7642], ["O", 0.7674, 0.7093, 0.8014], ["Hf", 0.5922, 0.559, 0.5925], ["O", 0.5814, 0.1484, 0.7071], ["O", 0.9761, 0.3731, 0.6627], ["Hf", 0.4561, 0.5705, 0.7076], ["O", 0.7196, 0.4924, 0.6208], ["O", 0.7883, 0.108, 0.6515], ["O", 0.2153, 0.6052, 0.7731], ["O", 0.1868, 0.8037, 0.4338], ["O", 0.7486, 0.7352, 0.5679], ["O", 0.8929, 0.5136, 0.398], ["Hf", 0.9463, 0.765, 0.5721], ["O", 0.5656, 0.2426, 0.6159], ["Hf", 0.0031, 0.9077, 0.6824], ["O", 0.751, 0.2655, 0.3245], ["Hf", 0.3382, 0.5192, 0.5004], ["Hf", 0.6197, 0.5209, 0.7983], ["Si", 0.3328, 0.9351, 0.4183], ["O", 0.605, 0.4589, 0.8685], ["Hf", 0.1648, 0.6688, 0.5269], ["O", 0.0266, 0.9619, 0.6057], ["O", 0.2043, 0.1858, 0.3753], ["O", 0.7852, 0.3934, 0.7023], ["O", 0.5455, 0.2512, 0.3883], ["O", 0.9028, 0.1141, 0.5472], ["Hf", 0.9228, 0.2396, 0.6002], ["O", 0.2578, 0.3813, 0.7175], ["O", 0.63, 0.9167, 0.5272], ["Hf", 0.085, 0.9066, 0.4651], ["O", 0.0183, 0.5547, 0.4758], ["O", 0.2826, 0.1599, 0.793], ["O", 0.9337, 0.8374, 0.3055], ["Hf", 0.3041, 0.5454, 0.8273], ["Hf", 0.6985, 0.3695, 0.5488], ["O", 0.0674, 0.6058, 0.6989], ["Hf", 0.1281, 0.4653, 0.7162], ["O", 0.2041, 0.1114, 0.2864], ["O", 0.5246, 0.9371, 0.3257], ["Hf", 0.5368, 0.9143, 0.794], ["O", 0.1143, 0.8226, 0.5277], ["O", 0.1144, 0.1119, 0.7021], ["O", 0.671, 0.1086, 0.2232], ["O", 0.9082, 0.7073, 0.4458], ["O", 0.6121, 0.5348, 0.7167], ["Hf", 0.3835, 0.2008, 0.3435], ["O", 0.4562, 0.4156, 0.3378], ["O", 0.5672, 0.7051, 0.6459], ["Hf", 0.5428, 0.5793, 0.3956], ["Hf", 0.162, 0.294, 0.424], ["O", 0.1826, 0.3523, 0.8241], ["O", 0.6775, 0.9084, 0.835], ["O", 0.8549, 0.3663, 0.5821], ["Hf", 0.5016, 0.9778, 0.5117], ["O", 0.5289, 0.7289, 0.3689], ["O", 0.3928, 0.0236, 0.5697], ["O", 0.0657, 0.8471, 0.7435], ["O", 0.2039, 0.1009, 0.4925], ["O", 0.5833, 0.6539, 0.4686], ["O", 0.574, 0.3328, 0.7686], ["O", 0.0582, 0.6711, 0.3379], ["O", 0.5249, 0.3913, 0.5419], ["O", 0.7622, 0.9221, 0.4328], ["O", 0.3699, 0.0275, 0.47], ["O", 0.2271, 0.5544, 0.5654], ["O", 0.7125, 0.0266, 0.745], ["Hf", 0.7257, 0.8293, 0.4994], ["O", 0.4439, 0.4313, 0.6459], ["Hf", 0.0787, 0.1182, 0.5468], ["O", 0.2603, 0.6153, 0.4649], ["Hf", 0.8046, 0.2252, 0.7134], ["O", 0.4692, 0.174, 0.2823], ["Hf", 0.8012, 0.8918, 0.7873], ["Hf", 0.1936, 0.7908, 0.7286], ["O", 0.4064, 0.7649, 0.844], ["O", 0.2953, 0.7143, 0.3608], ["O", 0.5505, 0.097, 0.8209], ["O", 0.5019, 0.9031, 0.6404], ["Hf", 0.9089, 0.7115, 0.3636], ["Si", 0.4551, 0.8161, 0.3666], ["H", 0.1355, 0.7389, 0.3195], ["H", 0.7655, 0.1512, 0.2152], ["H", 0.5282, 0.4497, 0.3129], ["H", 0.2196, 0.0729, 0.2562], ["H", 0.621, 0.4707, 0.9047], ["H", 0.4527, 0.7727, 0.8759], ["H", 0.3014, 0.4667, 0.919], ["H", 0.6196, 0.1657, 0.8419]]}, "structure_after_r2scan": {"lattice_angstrom": [[11.424, 0.0, 0.0], [-5.712, 9.894, 0.0], [0.0, 0.0, 26.131]], "sites_fractional": [["W", 0.1579, 0.5868, 0.0636], ["Se", 0.8244, 0.2525, 0.9996], ["Se", 0.8251, 0.2535, 0.1264], ["W", 0.3247, 0.9199, 0.0637], ["Se", 0.9918, 0.5868, 0.9994], ["Se", 0.9911, 0.5863, 0.1275], ["W", 0.1577, 0.0862, 0.0636], ["Se", 0.8243, 0.7524, 0.9995], ["Se", 0.8246, 0.753, 0.1276], ["W", 0.3253, 0.4195, 0.0639], ["Se", 0.9911, 0.0854, 0.9994], ["Se", 0.9906, 0.0853, 0.1277], ["W", 0.4912, 0.7527, 0.0635], ["Se", 0.157, 0.4183, 0.0007], ["Se", 0.1577, 0.4193, 0.1275], ["W", 0.4909, 0.2522, 0.0635], ["Se", 0.1579, 0.9197, 0.9997], ["Se", 0.1577, 0.9195, 0.1276], ["W", 0.658, 0.5862, 0.0638], ["Se", 0.3244, 0.2529, 0.9997], ["Se", 0.3248, 0.2525, 0.1277], ["W", 0.8243, 0.9191, 0.0634], ["Se", 0.4919, 0.5862, 0.9999], ["Se", 0.4916, 0.5866, 0.1277], ["W", 0.6571, 0.0855, 0.0634], ["Se", 0.3246, 0.7537, 0.9997], ["Se", 0.3247, 0.753, 0.1276], ["W", 0.8251, 0.4204, 0.0632], ["Se", 0.4907, 0.0858, 0.9994], ["Se", 0.4912, 0.0861, 0.1275], ["W", 0.991, 0.7527, 0.0635], ["Se", 0.6575, 0.4195, 0.9997], ["Se", 0.658, 0.419, 0.1275], ["W", 0.991, 0.2514, 0.0635], ["Se", 0.6575, 0.9191, 0.9993], ["Se", 0.6577, 0.9193, 0.1273], ["Hf", 0.0337, 0.0374, 0.3321], ["O", 0.4584, 0.572, 0.7862], ["O", 0.5896, 0.2022, 0.5152], ["O", 0.3689, 0.4584, 0.442], ["O", 0.04, 0.6569, 0.5857], ["O", 0.5452, 0.8041, 0.7341], ["O", 0.4641, 0.6302, 0.5556], ["O", 0.9833, 0.3108, 0.7479], ["O", 0.3086, 0.624, 0.6682], ["O", 0.9035, 0.0966, 0.3526], ["O", 0.3615, 0.8232, 0.5439], ["O", 0.4617, 0.9162, 0.4276], ["O", 0.7138, 0.6192, 0.3681], ["O", 0.9518, 0.9334, 0.5095], ["O", 0.114, 0.4296, 0.392], ["Hf", 0.921, 0.5474, 0.6423], ["O", 0.3105, 0.0129, 0.3709], ["O", 0.9823, 0.0604, 0.8012], ["Hf", 0.5988, 0.3784, 0.681], ["O", 0.2485, 0.9278, 0.6662], ["Hf", 0.6663, 0.9256, 0.6753], ["O", 0.7803, 0.1879, 0.4199], ["Si", 0.8745, 0.575, 0.4651], ["O", 0.8302, 0.9103, 0.7027], ["Hf", 0.3931, 0.1927, 0.5291], ["Hf", 0.1231, 0.6048, 0.4019], ["Hf", 0.4403, 0.0706, 0.6438], ["O", 0.8329, 0.5999, 0.5265], ["O", 0.1045, 0.2691, 0.611], ["Hf", 0.7389, 0.3257, 0.395], ["Si", 0.8541, 0.0986, 0.4116], ["Hf", 0.436, 0.1641, 0.7654], ["O", 0.3134, 0.5803, 0.9009], ["O", 0.9917, 0.1592, 0.4458], ["O", 0.9316, 0.7415, 0.6489], ["Hf", 0.3978, 0.727, 0.6031], ["O", 0.3907, 0.211, 0.6896], ["O", 0.1686, 0.3334, 0.5085], ["Hf", 0.2603, 0.2752, 0.6531], ["Hf", 0.1397, 0.2214, 0.7747], ["O", 0.278, 0.1995, 0.5853], ["Hf", 0.6057, 0.1245, 0.293], ["O", 0.026, 0.9296, 0.3923], ["O", 0.7377, 0.4226, 0.4665], ["O", 0.3747, 0.9531, 0.7604], ["O", 0.7683, 0.732, 0.7989], ["Hf", 0.5945, 0.5819, 0.5877], ["O", 0.5843, 0.1733, 0.7045], ["O", 0.9792, 0.3949, 0.6596], ["Hf", 0.4599, 0.5954, 0.705], ["O", 0.7207, 0.515, 0.6182], ["O", 0.791, 0.1309, 0.648], ["O", 0.2169, 0.628, 0.7706], ["O", 0.1879, 0.8129, 0.4375], ["O", 0.7543, 0.7631, 0.5695], ["O", 0.8972, 0.5317, 0.3965], ["Hf", 0.9477, 0.7853, 0.5718], ["O", 0.5657, 0.2641, 0.6138], ["Hf", 0.0092, 0.9281, 0.6817], ["O", 0.7533, 0.2848, 0.3228], ["Hf", 0.3109, 0.5237, 0.5067], ["Hf", 0.6189, 0.5445, 0.7962], ["Si", 0.3323, 0.9441, 0.4197], ["O", 0.5916, 0.4859, 0.8665], ["Hf", 0.1634, 0.6951, 0.5246], ["O", 0.03, 0.9808, 0.6053], ["O", 0.2058, 0.1989, 0.3753], ["O", 0.7874, 0.4156, 0.6993], ["O", 0.5433, 0.253, 0.3891], ["O", 0.8984, 0.1228, 0.5476], ["Hf", 0.9261, 0.2611, 0.5968], ["O", 0.2606, 0.4041, 0.7141], ["O", 0.6256, 0.9306, 0.5312], ["Hf", 0.0951, 0.9314, 0.4631], ["O", 0.014, 0.5677, 0.4763], ["O", 0.288, 0.1857, 0.7909], ["O", 0.9336, 0.8538, 0.3049], ["Hf", 0.3049, 0.5705, 0.8258], ["Hf", 0.6986, 0.39, 0.5464], ["O", 0.0718, 0.6286, 0.6957], ["Hf", 0.131, 0.4882, 0.7135], ["O", 0.2065, 0.1215, 0.2866], ["O", 0.5366, 0.9518, 0.3318], ["Hf", 0.5418, 0.9385, 0.7907], ["O", 0.1174, 0.8487, 0.5277], ["O", 0.1196, 0.1336, 0.7006], ["O", 0.667, 0.0961, 0.2275], ["O", 0.9182, 0.7287, 0.4445], ["O", 0.6133, 0.5577, 0.7146], ["Hf", 0.3838, 0.2083, 0.3437], ["O", 0.4578, 0.4235, 0.3451], ["O", 0.5697, 0.729, 0.6424], ["Hf", 0.5501, 0.5916, 0.404], ["Hf", 0.1689, 0.309, 0.4241], ["O", 0.1866, 0.378, 0.8199], ["O", 0.6825, 0.9344, 0.8315], ["O", 0.8536, 0.3849, 0.5798], ["Hf", 0.5047, 0.9975, 0.5113], ["O", 0.5256, 0.7351, 0.3774], ["O", 0.3963, 0.043, 0.5688], ["O", 0.0672, 0.865, 0.7436], ["O", 0.2075, 0.1287, 0.4903], ["O", 0.6265, 0.6813, 0.4707], ["O", 0.5794, 0.3581, 0.7668], ["O", 0.0657, 0.6939, 0.3388], ["O", 0.5242, 0.4092, 0.5398], ["O", 0.7579, 0.9483, 0.4336], ["O", 0.3605, 0.0383, 0.4707], ["O", 0.2212, 0.5775, 0.5669], ["O", 0.7157, 0.0501, 0.741], ["Hf", 0.7401, 0.8625, 0.5008], ["O", 0.448, 0.455, 0.6426], ["Hf", 0.0793, 0.1344, 0.5468], ["O", 0.2541, 0.6287, 0.4658], ["Hf", 0.8076, 0.2475, 0.7101], ["O", 0.4687, 0.177, 0.2836], ["Hf", 0.8048, 0.9149, 0.7844], ["Hf", 0.1966, 0.8123, 0.7274], ["O", 0.4095, 0.7911, 0.8405], ["O", 0.3001, 0.7369, 0.3644], ["O", 0.5576, 0.1215, 0.8182], ["O", 0.5027, 0.9262, 0.6399], ["Hf", 0.9108, 0.729, 0.363], ["Si", 0.4608, 0.8299, 0.3717], ["H", 0.145, 0.7627, 0.3215], ["H", 0.7516, 0.1545, 0.2108], ["H", 0.531, 0.4645, 0.3207], ["H", 0.2242, 0.0863, 0.256], ["H", 0.5815, 0.4665, 0.9023], ["H", 0.4451, 0.7987, 0.8747], ["H", 0.2701, 0.4975, 0.9204], ["H", 0.6278, 0.1879, 0.8397]]}, "definitions": "The barrier for holes is the channel's valence edge less the insulator's, and that for electrons is the insulator's conduction edge less the channel's. By our own rule, the glass's valence edge passes over one filled level for every 20 anions, which in oxides usually puts it 0.2 to 0.7 eV under the highest, and with nitrogen can put it further. Its conduction edge passes over up to as many empty levels that are spread over fewer than ten atoms.", "run_times": ["r²SCAN and HSE06 on the channel in our DFT code, 2 runs (3 to 12 atoms): 24 to 45 s each on 16 vCPUs (AMD EPYC, Intel Xeon).", "melt, quench and vibrations of the glass with PET-MAD, 6 runs (99 atoms): 1,576 to 2,757 s each on 4 vCPUs (AMD EPYC).", "r²SCAN relaxation of the glass in our DFT code, 6 runs (99 atoms): 158 to 299 s each on 16 vCPUs (AMD EPYC, Intel Xeon).", "levels of the glass in our DFT code, once with HSE06 and twice with dielectric-dependent PBE0, 6 runs (99 atoms): 419 to 753 s each on 16 vCPUs (AMD EPYC, Intel Xeon).", "melt and quench of the film with PET-MAD, 16 runs (132 atoms): 830 to 1,833 s each on 4 vCPUs (AMD EPYC, Intel Xeon).", "relaxation of the sheet on the film with PET-MAD and D3, 16 runs (168 atoms): 453 to 750 s each on 4 vCPUs (AMD EPYC).", "r²SCAN+rVV10 relaxation of the stack in our DFT code, 16 runs (168 atoms): 106 to 596 s each on 16 vCPUs (AMD EPYC, Intel Xeon)."]}